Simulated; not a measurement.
{"formula": "WO3", "space_group": "P2_1/c", "property": "orbital make-up of the electronic states", "method": {"name": "r²SCAN, with Löwdin's projections of the states", "program": "our DFT code", "known_error": "In our tests on 61 crystals, our DFT code and VASP agreed within 0.05 eV on a centre and 1 point on a share nine times in ten, but another choice of orbitals often changes a share by 10 to 60% of itself, and typically moves a centre by 0.1 eV, or by 0.3 for an early metal's d and 0.7 for a metal's p."}, "notes": ["Our DFT code projects the states on free atoms' orbitals, made orthogonal by Löwdin's method, and our own script averages over energy, so counts and shares are approximate.", "A shell's centre is the mean energy of the middle 80% of its filled states, over all its element's atoms, and its marks are the means around their 10% and 90% points. Its count includes its share of the bonds, so a formally empty shell has one too.", "What a shell has below the lowest energy that is counted, as in the 2s bands of N, O and F, is left out, so its count can be short.", "Energies are from the valence-band top, and states are counted down to −12 eV. A shell may have gaps between its marks, so its centre is a mean and needn't be a level. Weight in a distant band can pull a mark far out, and the centre too.", "The shares of the highest filled and the lowest empty state are means over any states that are degenerate with them. Those within 0.3 eV can differ, since a flatter band nearby can outweigh that state.", "The rest of the states lies in shells that aren't named, such as most elements' outer s, or in no orbital, as between the atoms. Most metals' empty p shells aren't projected on, so their neighbours' counts and shares take in part of that weight.", "These states are calculated without spin–orbit coupling, which would split W 5d.", "The remaining notes are on the crystal's structure and ground state.", "The gap in r²SCAN is typically 20 to 30% too narrow, by our tests."], "caution": "The crystal's structure or ground state is in some doubt; see the notes after the results.", "values": {"filled_shells": {"W 5d": {"electrons_per_atom": 3.0, "centre_eV": -4.47, "lower_mark_eV": -6.5, "upper_mark_eV": -2.6}, "O 2p": {"electrons_per_atom": 4.8, "centre_eV": -2.79, "lower_mark_eV": -5.7, "upper_mark_eV": -0.7}}, "shares_within_0.3_eV_of_the_valence_band_top_percent": {"O 2p": 99, "the rest": 1}, "shares_within_0.3_eV_of_the_conduction_band_bottom_percent": {"W 5d": 83, "O 2p": 15, "the rest": 2}, "shares_of_the_highest_filled_state_percent": {"O 2p": 99}, "shares_of_the_lowest_empty_state_percent": {"W 5d": 86, "O 2p": 12, "the rest": 2}}, "structure": {"cell": {"a": 3.879, "b": 7.634, "c": 7.402, "beta": 89.95}, "sites": [["W", "4e", 0.0525, 0.2189, 0.2511], ["O", "4e", -0.0016, 0.2849, 1.0018], ["O", "4e", 0.0054, 0.5094, 0.7144], ["O", "4e", 0.4937, 0.7378, 0.2504]], "relaxed_in": "r²SCAN", "starting_structure": "a calculated one from the Materials Project"}, "ground_state": {"method": "r²SCAN", "program": "our DFT code", "energy_above_hull_meV_per_atom": 5, "magnetic_order": "none"}, "notes_on_the_results": {"notes": ["The remaining notes are on the crystal's structure and ground state.", "The crystal lies 5 meV per atom above another structure of this formula, a measured one (COD 2106293) in space group P-1."]}, "run_times": {"this_property": ["Our DFT code, r²SCAN single point with density of states (16 atoms, 112 k-points, 896-point k-mesh for the density of states): 36 s on 16 vCPUs (AMD EPYC)."]}}